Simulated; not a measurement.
{"material": "amorphous SiO₂/largely crystalline HfO₂ with an oxide layer of 75% Mo and 25% Dy", "family": "dipole layers between amorphous silica and largely crystalline hafnia", "design": {"dopant": "Mo", "codopant": "Dy", "share": 25}, "added_cations_1e14_per_cm2": {"Dy": 1.81, "Mo": 5.44}, "method": "Learned potentials made this structure. NEP89 quenched the two films, and PET-MAD relaxed them, and then, with every mass set to 25 u, melted the middle of the stack at 5000 K, held it at 3200 K for 4.5 ps, cooled it to 1400 K in 9 ps and then to 100 K, and relaxed it. r²SCAN in our DFT code at 500 eV (PAW, Γ point, dipole correction) then relaxed it for up to 12 steps, towards 0.12 eV/Å. Atoms tagged 0 stayed where the potentials put them, and those tagged 2 moved as one body. The undoped stacks' and crystalline oxides' values were calculated beforehand in our DFT code, with the same PAW files. A threshold shift is the vacuum step of a blank, which is the same stack with a layer of HfO₂, less this stack's. The learned potential is poor for open 4f shells, so it melted Y in place of Dy, and only the DFT relaxation tells the two apart. There Dy is trivalent, with its 4f electrons held in the core, so their levels are left out of the gap.", "check_against_measurements": "This method missed its check: for six elements, differences between mean shifts were 0.32 V off, where 0.25 was allowed and predicting no change gives 0.44. That supports a large change's direction, and not its size. The other quantities are unchecked. Measured with Dy alone, in other stacks: about −0.25 V from a 1 nm cap, of which an unknown share reached the interface (Van Elshocht et al., Journal of Vacuum Science and Technology B 27, 209, 2009). No measured shift was compared for Mo.", "limits": "There is no silicon channel, gate metal or fixed charge, and the layer was put at the interface by hand. The potentials have no explicit long-range electrostatics. PET-MAD's energies favour large dipoles more than r²SCAN's do, so it probably exaggerates differences between layers. The slab's free faces can set its gap. The melt's height is fixed by an assumed volume for each oxide, which the added thickness mostly repeats.", "note": "This is one small glass. Its step scatters from glass to glass by 0.6 to 1.2 V, depending on the layer, so only the mean of many is a prediction. A state's shares are as our DFT code divides it among the atoms, and another division would give other shares.", "caution": "Some of these results are doubtful; see the notes after them.", "zero_of_the_shifts": "The blank only adds HfO₂ to HfO₂, which should shift nothing, yet its vacuum step lies 0.26 ± 0.05 V from that of the stack with no layer, for an unknown cause. So the zero of these shifts is unsure by about that much, and those from the blank were mostly more negative than the measured ones. This layer's mean shift is negative from the blank and positive from the stack with no layer, so the calculation doesn't show which way it moves a threshold.", "threshold_shift_of_all_cells_V": {"mean": -0.153, "standard_error": 0.077, "cells": 123, "mean_from_the_stack_with_no_layer": 0.105}, "r2SCAN": {"vacuum_step_hafnia_less_silica_eV": -1.63, "slab_gap_eV": 2.451, "highest_filled_state_shares": {"O": 0.95, "Si": 0.03, "Hf": 0.0, "Mo": 0.0, "Dy": 0.01}, "lowest_empty_state_shares": {"O": 0.38, "Si": 0.01, "Hf": 0.02, "Mo": 0.58, "Dy": 0.01}, "threshold_shift_V": 0.623, "largest_force_left_eV_per_angstrom": 0.109, "dopants": {"Dy": {"effective_coordination_number": 5.3, "oxygen_bond_angstrom": 2.272, "share_of_its_oxygens_on_Si": 0.25, "share_of_its_oxygens_on_Hf": 0.33}, "Mo": {"effective_coordination_number": 3.98, "oxygen_bond_angstrom": 1.795, "share_of_its_oxygens_on_Si": 0.16, "share_of_its_oxygens_on_Hf": 0.36}}, "Si_O_Si_bridges": 45, "oxygens_on_one_Si": 6, "O_O_bonds": 0}, "structure_from_the_learned_potentials": {"cell_angstrom": [10.5, 10.5, 30.0], "elements": "O Si O Si O O O O O O Si O Si O O O O Si O Si O O O Si O O Si O O O O Si Si Si O O Si O Si O O O O O O O Si Si Si O Si O Si Si O Si O O O O Si O Si Si O O O O O O Si O O Hf O O Hf Hf Hf Hf O Hf O O Hf O Hf Hf Hf Hf O Hf O O O Hf O O Hf Hf O O O O O O O O O O O Hf Hf O O O O O Hf O Hf Hf O Hf Hf O O O Hf O O O O O O O Hf O O O O O O O Mo O O O O Dy O O Mo Mo Mo O Dy O O O O O O O O O Mo O O O O Mo O", "tags": "01110011101001001010010001100110000011100011000111010000011110111111101121121222211212222111122112211222212212121121222121121112222112111112121111111111111111111111111111111", "positions_angstrom": [[3.092, 1.121, 7.41], [9.655, 8.599, 11.286], [5.451, 5.916, 9.419], [6.032, 9.175, 10.722], [2.183, 6.984, 5.619], [3.866, 6.94, 7.66], [1.526, 2.261, 9.362], [9.766, 8.151, 9.709], [3.408, 1.407, 10.946], [9.058, 6.115, 8.328], [3.234, 10.317, 10.602], [5.565, 9.463, 7.252], [1.804, 0.98, 8.376], [0.472, 5.939, 10.279], [3.583, 2.873, 5.596], [0.832, 9.074, 6.258], [8.121, 1.567, 10.15], [8.568, 6.41, 6.818], [2.138, 10.228, 9.385], [7.041, 9.083, 7.813], [3.903, 4.361, 7.893], [0.391, 10.05, 14.089], [1.005, 6.893, 7.931], [4.42, 4.039, 6.379], [9.868, 6.897, 5.928], [5.674, 8.036, 11.769], [8.586, 2.55, 13.95], [9.535, 0.22, 5.249], [8.294, 2.97, 7.879], [0.975, 1.601, 11.945], [4.648, 9.767, 10.126], [8.001, 0.454, 5.782], [0.483, 0.132, 5.984], [3.167, 1.306, 5.805], [6.786, 10.088, 5.044], [8.024, 4.979, 6.195], [3.15, 5.121, 11.45], [7.326, 5.599, 11.467], [8.7, 4.779, 11.839], [7.524, 7.674, 7.06], [7.779, 2.079, 5.604], [0.487, 0.898, 7.431], [6.97, 8.903, 9.413], [9.057, 3.935, 10.473], [7.997, 10.326, 7.311], [5.934, 3.531, 6.586], [3.774, 6.914, 6.015], [8.023, 3.059, 9.531], [2.043, 2.295, 10.9], [2.632, 9.688, 11.993], [7.532, 3.424, 6.527], [4.744, 4.884, 11.689], [3.947, 5.738, 8.766], [5.308, 9.598, 5.655], [4.627, 8.132, 5.304], [0.841, 7.464, 6.407], [4.285, 0.281, 5.237], [6.543, 3.647, 9.929], [7.312, 2.434, 14.978], [8.476, 8.093, 12.217], [8.281, 0.636, 11.453], [4.343, 5.45, 5.551], [10.343, 6.777, 9.07], [6.028, 5.035, 10.65], [8.297, 3.852, 13.092], [2.193, 6.034, 12.395], [2.368, 3.725, 11.474], [2.951, 5.782, 9.982], [6.88, 10.293, 11.642], [1.712, 0.873, 5.173], [0.703, 6.388, 11.837], [8.537, 1.323, 12.904], [3.678, 3.123, 22.949], [6.414, 8.303, 19.675], [4.15, 6.307, 16.402], [8.879, 8.369, 24.904], [1.282, 8.485, 19.452], [10.176, 3.118, 24.532], [2.264, 8.371, 23.431], [4.928, 3.119, 24.533], [6.399, 10.119, 23.141], [6.524, 1.209, 19.451], [1.144, 1.936, 17.133], [8.928, 6.618, 22.946], [9.144, 10.095, 20.819], [8.878, 1.371, 24.903], [10.175, 6.618, 24.531], [10.177, 10.118, 24.532], [7.513, 1.369, 23.428], [1.35, 4.844, 19.546], [2.512, 8.461, 21.277], [3.876, 3.203, 20.834], [2.524, 4.912, 21.271], [8.928, 10.117, 22.946], [3.63, 8.372, 24.907], [6.417, 4.964, 19.512], [8.927, 1.391, 17.194], [3.629, 4.875, 24.908], [2.263, 4.872, 23.432], [3.843, 6.681, 20.865], [10.278, 8.256, 20.774], [0.82, 4.869, 24.954], [3.629, 1.372, 24.906], [8.879, 4.87, 24.904], [1.15, 6.621, 23.143], [5.154, 6.703, 19.334], [8.929, 3.119, 22.945], [6.072, 8.368, 24.952], [5.215, 8.461, 15.246], [6.401, 3.118, 23.143], [7.768, 1.246, 21.184], [4.927, 10.118, 24.533], [1.207, 1.352, 19.65], [2.511, 4.692, 17.716], [6.071, 1.368, 24.954], [5.066, 4.871, 21.082], [1.15, 3.119, 23.144], [1.15, 10.121, 23.144], [7.514, 4.869, 23.428], [2.327, 3.032, 19.556], [2.262, 1.37, 23.432], [9.157, 6.486, 20.794], [2.463, 10.159, 19.309], [7.513, 8.369, 23.429], [3.882, 10.121, 20.834], [10.308, 3.004, 19.006], [4.783, 3.658, 18.888], [3.678, 10.12, 22.948], [4.926, 6.618, 24.532], [6.399, 6.618, 23.141], [3.679, 6.622, 22.948], [7.462, 3.105, 19.39], [5.306, 10.018, 19.357], [0.821, 8.369, 24.956], [10.41, 10.243, 19.131], [2.522, 1.286, 21.314], [9.041, 3.107, 20.752], [7.8, 4.844, 21.266], [9.813, 4.511, 16.859], [0.821, 1.368, 24.956], [10.317, 4.768, 20.972], [6.071, 4.868, 24.954], [5.022, 8.371, 21.202], [10.358, 6.13, 18.87], [10.3, 6.466, 16.91], [2.329, 6.713, 19.452], [5.04, 1.541, 20.77], [5.168, 0.635, 14.752], [6.658, 8.157, 17.521], [6.848, 8.288, 13.495], [9.584, 10.212, 11.205], [6.106, 5.24, 17.436], [5.795, 7.149, 16.242], [6.507, 0.95, 15.703], [4.246, 4.549, 17.238], [8.971, 7.387, 16.241], [9.027, 9.499, 17.302], [7.61, 10.037, 15.474], [6.844, 6.532, 14.97], [0.398, 8.238, 17.609], [2.6, 1.082, 14.247], [1.029, 6.347, 15.778], [7.842, 10.008, 19.183], [0.521, 7.986, 11.952], [10.285, 1.398, 21.074], [6.086, 1.257, 17.41], [10.11, 2.673, 16.878], [4.341, 3.403, 16.015], [7.737, 6.604, 19.414], [9.946, 5.59, 12.493], [9.878, 2.569, 14.958], [1.604, 0.293, 13.156], [7.783, 8.422, 21.281]]}, "structure_after_r2SCAN": {"cell_angstrom": [10.5, 10.5, 30.0], "elements": "O Si O Si O O O O O O Si O Si O O O O Si O Si O O O Si O O Si O O O O Si Si Si O O Si O Si O O O O O O O Si Si Si O Si O Si Si O Si O O O O Si O Si Si O O O O O O Si O O Hf O O Hf Hf Hf Hf O Hf O O Hf O Hf Hf Hf Hf O Hf O O O Hf O O Hf Hf O O O O O O O O O O O Hf Hf O O O O O Hf O Hf Hf O Hf Hf O O O Hf O O O O O O O Hf O O O O O O O Mo O O O O Dy O O Mo Mo Mo O Dy O O O O O O O O O Mo O O O O Mo O", "tags": "01110011101001001010010001100110000011100011000111010000011110111111101121121222211212222111122112211222212212121121222121121112222112111112121111111111111111111111111111111", "positions_angstrom": [[3.092, 1.121, 7.41], [9.614, 8.538, 11.194], [5.45, 5.887, 9.43], [5.96, 9.056, 10.672], [2.183, 6.984, 5.619], [3.866, 6.94, 7.66], [1.545, 2.243, 9.383], [9.829, 8.148, 9.628], [3.388, 1.296, 10.958], [9.058, 6.115, 8.328], [3.167, 10.217, 10.584], [5.565, 9.463, 7.252], [1.804, 0.98, 8.376], [0.418, 5.869, 10.27], [3.583, 2.873, 5.596], [0.832, 9.074, 6.258], [8.006, 1.448, 9.955], [8.568, 6.41, 6.818], [2.088, 10.195, 9.352], [7.041, 9.083, 7.813], [3.903, 4.361, 7.893], [0.124, 9.872, 13.907], [1.005, 6.893, 7.931], [4.42, 4.039, 6.379], [9.868, 6.897, 5.928], [5.622, 7.834, 11.629], [8.363, 2.329, 13.802], [9.535, 0.22, 5.249], [8.294, 2.97, 7.879], [0.959, 1.543, 11.953], [4.548, 9.603, 10.1], [8.001, 0.454, 5.782], [0.483, 0.132, 5.984], [3.167, 1.306, 5.805], [6.786, 10.088, 5.044], [8.024, 4.979, 6.195], [3.105, 5.077, 11.442], [7.262, 5.51, 11.57], [8.65, 4.642, 11.887], [7.524, 7.674, 7.06], [7.779, 2.079, 5.604], [0.487, 0.898, 7.431], [6.946, 8.828, 9.389], [8.98, 3.8, 10.53], [7.997, 10.326, 7.311], [5.934, 3.531, 6.586], [3.774, 6.914, 6.015], [7.965, 2.987, 9.506], [2.049, 2.219, 10.926], [2.51, 9.578, 11.941], [7.532, 3.424, 6.527], [4.706, 4.86, 11.702], [3.947, 5.738, 8.766], [5.308, 9.598, 5.655], [4.627, 8.132, 5.304], [0.841, 7.464, 6.407], [4.285, 0.281, 5.237], [6.507, 3.614, 9.936], [7.054, 1.961, 14.711], [8.394, 7.974, 12.017], [8.156, 0.508, 11.252], [4.343, 5.45, 5.551], [10.354, 6.742, 9.051], [5.98, 4.986, 10.66], [8.217, 3.786, 13.187], [2.127, 5.97, 12.383], [2.39, 3.654, 11.486], [2.937, 5.75, 9.977], [6.76, 10.226, 11.507], [1.712, 0.873, 5.173], [0.634, 6.313, 11.828], [8.424, 1.308, 12.606], [3.228, 2.349, 22.476], [5.996, 7.539, 19.203], [3.733, 5.587, 15.968], [8.429, 7.596, 24.431], [0.804, 7.659, 18.98], [9.726, 2.345, 24.059], [1.814, 7.597, 22.958], [4.478, 2.345, 24.061], [5.949, 9.345, 22.669], [6.077, 0.435, 18.972], [0.754, 1.088, 16.867], [8.478, 5.844, 22.473], [8.707, 9.342, 20.355], [8.429, 0.598, 24.431], [9.726, 5.844, 24.059], [9.727, 9.344, 24.06], [7.063, 0.595, 22.955], [0.918, 4.129, 19.092], [2.07, 7.67, 20.807], [3.423, 2.434, 20.358], [2.079, 4.165, 20.799], [8.478, 9.344, 22.474], [3.18, 7.598, 24.434], [5.983, 4.186, 19.048], [8.553, 0.686, 16.755], [3.179, 4.102, 24.435], [1.813, 4.098, 22.959], [3.429, 5.919, 20.4], [9.842, 7.518, 20.359], [0.37, 4.095, 24.481], [3.179, 0.598, 24.434], [8.429, 4.097, 24.432], [0.701, 5.847, 22.67], [4.744, 5.943, 18.868], [8.48, 2.345, 22.473], [5.622, 7.594, 24.479], [5.014, 7.701, 14.811], [5.951, 2.345, 22.67], [7.307, 0.482, 20.719], [4.477, 9.344, 24.06], [0.798, 0.545, 19.186], [2.042, 3.895, 17.245], [5.622, 0.595, 24.482], [4.624, 4.096, 20.613], [0.7, 2.345, 22.672], [0.7, 9.347, 22.671], [7.064, 4.095, 22.956], [1.837, 2.281, 19.126], [1.813, 0.596, 22.959], [8.726, 5.743, 20.335], [2.013, 9.349, 18.853], [7.063, 7.596, 22.956], [3.437, 9.334, 20.351], [9.836, 2.298, 18.58], [4.316, 2.895, 18.412], [3.228, 9.346, 22.475], [4.477, 5.844, 24.059], [5.95, 5.845, 22.668], [3.229, 5.848, 22.475], [7.022, 2.327, 18.924], [4.869, 9.242, 18.875], [0.371, 7.596, 24.483], [9.967, 9.463, 18.683], [2.086, 0.5, 20.838], [8.575, 2.352, 20.317], [7.353, 4.07, 20.805], [9.441, 3.896, 16.586], [0.371, 0.594, 24.483], [9.867, 4.017, 20.493], [5.622, 4.094, 24.481], [4.592, 7.61, 20.732], [10.013, 5.578, 18.484], [9.897, 5.758, 16.422], [1.966, 5.947, 18.958], [4.581, 0.774, 20.272], [4.981, 0.089, 14.199], [6.364, 7.378, 17.078], [6.83, 7.456, 13.273], [9.511, 10.142, 11.097], [5.671, 4.466, 16.999], [5.43, 6.352, 15.837], [6.28, 0.346, 15.208], [3.787, 3.821, 16.773], [8.617, 6.684, 15.629], [8.586, 8.746, 16.841], [7.341, 9.39, 14.979], [6.453, 5.623, 14.629], [-0.033, 7.544, 17.097], [2.371, 0.745, 14.34], [0.669, 5.606, 15.348], [7.41, 9.265, 18.72], [0.431, 7.903, 11.943], [9.837, 0.644, 20.588], [5.737, 0.478, 16.901], [9.777, 1.952, 16.631], [3.92, 2.724, 15.517], [7.319, 5.812, 18.957], [9.893, 5.483, 12.491], [9.67, 2.124, 14.754], [1.427, 0.12, 13.111], [7.344, 7.654, 20.804]]}, "notes_on_the_results": {"known_limit": "Where our DFT code holds a lanthanide's 4f shell in the core, it uses pslibrary's PAW files with an added f projector. That projector was set by agreement with VASP, so a repeat in VASP isn't wholly independent. "}, "run_times": ["melt and quench of 2 cells with the learned potential PET-MAD, 64 runs (173 atoms): 3,286 to 8,444 s each on 4 vCPUs (AMD EPYC, Intel Xeon).", "r²SCAN relaxation in our DFT code, 126 runs (173 atoms): 131 to 970 s each on 16 vCPUs (AMD EPYC, Intel Xeon).", "HSE06 single point in our DFT code, 4 runs (173 atoms): 811 to 1,374 s each on 16 vCPUs (AMD EPYC, Intel Xeon)."]}